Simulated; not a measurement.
{"formula": "Sc4In2O9", "space_group": "P-3c1", "property": "point defect", "of": {"defect": "Sc on In's site"}, "method": {"name": "HSE06 supercell at one k-point, with the atoms held where r²SCAN left them after a search in PBEsol, and corrected for its size", "program": "VASP 6.6.1, with our DFT code for the band gap and the permittivities, and pydefect 0.10.1 for the correction"}, "notes": ["Charges from +2 to −2 were calculated, in a supercell of 120 atoms whose images lie 10.8 Å apart. There, at one mean-value k-point, away from Γ, VASP relaxed 17 defect structures with PBEsol, and then, with r²SCAN, the best at each charge that the defect held. A relaxation stops, often at its first step in the second functional, once it is predicted to gain under 4 meV more in the first or 8 meV in the second, and that gain is counted. One that runs out of steps may have up to 50 meV left. The size correction (after Kumagai and Oba) uses a static permittivity of 15.8 to 17.3 by axis.", "An electron that might trap itself beside it wasn't sought.", "The remaining notes are on the crystal's structure and ground state.", "The gap in r²SCAN is typically 20 to 30% too narrow, by our tests."], "caution": "Some of these results are doubtful; see the notes after them.", "structure": {"cell": {"a": 5.382, "c": 14.412}, "sites": [["Sc", "4d", "1/3", "2/3", 0.022], ["Sc", "4d", "1/3", "2/3", 0.3116], ["In", "4c", 0, 0, 0.1426], ["O", "6f", 0.3069, 0, 0.25], ["O", "12g", 0.0339, 0.3764, 0.9177]], "relaxed_in": "r²SCAN", "starting_structure": "a calculated one from the Alexandria database"}, "values": {"stable_charges": null, "transition_levels": null}, "ground_state": {"method": "r²SCAN", "program": "our DFT code", "energy_above_hull_meV_per_atom": 45, "magnetic_order": "none"}, "notes_on_the_results": {"notes": ["VASP then ran HSE06 on three of the defect's structures and on the perfect cell, with the atoms held. Those are the states that were stable in r²SCAN or might become so, with any other spin that lay lowest in PBEsol but that neither of the two could hold, and the hybrid hasn't tested any other charge. The valence-band top is the perfect cell's highest level, moved by r²SCAN's step from its k-point to the true top, and the gap of 5.4 eV is HSE06's by our DFT code.", "Its levels in HSE06 aren't settled, since the study in r²SCAN, with self-interaction taken out, traps a hole on it, and the hybrid binds it less than that study does, and by under 0.6 eV if at all, on a structure from that study.", "Counting from the valence-band top, the study from r²SCAN's energies, in the same gap, has (+1/0) at 0.44 eV; (0/−2) unsettled at 5.11 eV. That study's energy at a charge of +1 isn't plain r²SCAN's, whose self-interaction tends to spread a carrier. The trapped hole's energy is taken from its orbital, as calculated in the same structure without that carrier. Not all of that study's levels are settled.", "These further numbers aren't settled. By HSE06's own states, at +1, 0 and −2, (+1/0) lies 0.14 eV above the valence-band top, and (0/−2) lies 0.25 eV below the conduction-band bottom."], "on_the_method": {"known_error": "This sort of defect wasn't checked systematically, but donors' levels deeper than 0.1 eV were 0.3 eV from measured ones on average, and anion vacancies' 0.5 eV."}}, "run_times": {"this_property": ["Our DFT code, r²SCAN single point (30 atoms, 36 k-points): 14 s on 4 vCPUs (Intel Xeon).", "Our DFT code, HSE06 single point (30 atoms, 36 k-points): 87 s on 16 vCPUs (AMD EPYC).", "Our DFT code, r²SCAN single point with band energies (30 atoms, 72 k-points, bands at 4 k-points): 19 s on 4 vCPUs (AMD EPYC).", "Our DFT code, r²SCAN DFPT Γ-point phonons, permittivity and Born charges with their ground state (30 atoms, 36 k-points, further k-points of its own for the field's response): 64 s on 16 vCPUs (AMD EPYC).", "pydefect, finite-size charge corrections, 22 runs: 2 to 6 s each on 4 vCPUs, summing to 60 s.", "Its runs, timed or not, include those on the perfect crystal, and the semilocal search for the defect's structures."]}}